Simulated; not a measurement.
{"step": "CH3CCHC(CH3)O* → CH3C(O)CHCCH2* + H*", "face": "η₂-CuAl(001)", "about": "Part of a network of reactions for the thermal atomic layer deposition of CuAl on itself. The slab was cut from the crystal at rev-vdW-DF2's lattice (a = 12.064, b = 4.085, c = 6.914 Å), and is 11.3 Å thick, with its lowest 70% of atoms held and Al and Cu outermost. That cell is monoclinic, with β = 124.9°. In rev-vdW-DF2 it had the lowest surface energy of 43 endings of 6 low-index faces that aren't polar, each in its smallest cell, at chemical potentials midway between those of the film's equilibria with its two neighbouring solids. In rev-vdW-DF2's tests of this slab with Cl, CO and an adatom, a finer k-mesh than the energies' moved an energy of adsorption by up to 0.02 eV (1.6%), a wider cell (where the site was the same) by 0.01 eV (1.1%), and more held layers by 0.05 eV (3.6%), where the percentages are of those energies' mean size. The film is taken to be this form of the crystal, though it may grow in another, or be amorphous.", "method": "Plane-wave PAW DFT in our DFT code. rev-vdW-DF2 made the structures and vibrations, from starts that learned potentials proposed, and r²SCAN+rVV10, optB88-vdW and RPBE are single points on those structures. optB88-vdW is close kin to rev-vdW-DF2, so their agreement shows little, and RPBE has no dispersion, so it binds large fragments too weakly. A star marks what is adsorbed. Each fragment is alone in its cell on a clean face, where a film that grows is crowded and rough. Energies are electronic, with no zero-point energy unless they say so. The slab is Al60Cu55, with its lowest 80 atoms held, in a cell of 1.23 nm² by 30 Å, with a dipole correction. Its k-mesh is 2×2 shifted for structures and 3×3 shifted for energies, which are extrapolated from a Gaussian smearing of 0.2 eV. Each energy had a search for lower electronic states. rev-vdW-DF2's also tested for a magnet, and the other methods have spin only where it found one. Wavenumbers are with the slab held still, so by the reduced mass the stretch of a bond to one of its atoms is too low, by up to about half where that atom is much the lighter. Reactants and products are each at their lowest found, and apart, from runs that aren't among those timed here. Atoms count as bonded within 1.22 times the sum of their covalent radii plus 0.1 Å, and hollows of different stacking aren't told apart.", "search": "The learned potential PET-MAD began 18 scans and 40 guesses with the bonds half made, and refined the lowest, which it also tried at 24 other places. Another learned potential climbed from 32 copies of the lowest tops. DFT tried 2 of the lowest paths, and a lower one may exist. Moves between sites and conformers are taken to be faster than the step. One calculator jumped between all these structures, which is the likely cause of any warning on its trajectory's energy.", "known_errors": ["Against 15 barriers of small molecules on Ru, Rh, Ir and NiAl, derived from measurements (three are those of functionals that match molecular beams, one of them RPBE), the mean absolute error was 0.41 eV (46% of the mean size) in rev-vdW-DF2, 0.50 (55%) in r²SCAN+rVV10, 0.35 (39%) in optB88-vdW and 0.16 (18%) in RPBE. On average rev-vdW-DF2 put the 7 from the gas 0.56 eV (77%) too low, the 5 splittings on the surface 0.29 eV (31%) too low and the 3 recombinations 0.28 eV (22%) too high. In rev-vdW-DF2, 29 differences between them of over 0.2 eV (0.87 on average) were 58% off, and 86% had the right sign. So rev-vdW-DF2 missed our pass mark (0.2 eV and 25%, with differences under 50% off and 85% right in sign). RPBE met it. Trends between faces are barely tested. No measured case had a halogen, a precursor or a large ligand, or was on Mo or a silicide.", "A random 162 steps were searched again on PET-MAD alone, about three times as hard and from another seed. In rev-vdW-DF2 its top was over 0.1 eV lower (about 14% of a typical barrier) in 24, and that much higher in 11. Only 10 of the lower ones were converged saddles that lead to the products, and those were at most 0.5 eV lower.", "As a test of the program alone, VASP made r²SCAN+rVV10 single points on the same structures for 1099 steps of smaller fragments without spin. Its barriers differed from our DFT code's by a mean 0.004 eV (0.6% of their mean size), and by at most 0.03."], "outcome": "The top is a saddle that was converged on DFT's forces, with a negative curvature along its mode. DFT relaxations from its two sides gave the structures before and after it. Those could stop at 0.05 eV/Å, so either may be a shelf and no true minimum.", "top_above_the_reactants_eV": {"rev-vdW-DF2": 0.64, "r²SCAN+rVV10": 0.75, "optB88-vdW": 0.56, "RPBE": 0.71, "range": "0.19 eV, 29% of their mean size (0.19 eV without RPBE)"}, "reaction_energy_eV": {"rev-vdW-DF2": 0.12, "r²SCAN+rVV10": 0.18, "optB88-vdW": -0.01, "RPBE": 0.08, "range": "0.19 eV, of values near zero (0.19 eV without RPBE)", "signs": "too near zero to tell"}, "rates": {"about": "By transition-state theory, at kT/h over the highest in free energy of the top and the two sides, with no tunnelling, diffusion or count of equivalent paths. Where two fragments meet, a constant is per site, and is to be multiplied by both coverages. The adsorbate's atoms vibrate harmonically on a rigid slab, with imaginary modes and those under 50 cm⁻¹ raised to that, which understates the entropy of what is loosely bound.", "°C": [200, 300, 400], "forward": {"rev-vdW-DF2_zero_point_change_to_the_top_eV": -0.15, "rev-vdW-DF2_prefactor_over_the_top_at_300_°C_per_s": "4.7e+12", "log10_rate_constant_per_s": {"rev-vdW-DF2": [7.4, 8.4, 9.1], "r²SCAN+rVV10": [6.2, 7.4, 8.2], "optB88-vdW": [8.3, 9.1, 9.7], "RPBE": [6.7, 7.8, 8.6], "range": [2.1, 1.7, 1.5], "range_without_RPBE": [2.1, 1.7, 1.5]}}, "backward": {"rev-vdW-DF2_zero_point_change_to_the_top_eV": -0.03, "rev-vdW-DF2_prefactor_over_the_top_at_300_°C_per_s": "1.6e+12", "log10_rate_constant_per_s": {"rev-vdW-DF2": [7.0, 7.9, 8.5], "r²SCAN+rVV10": [6.4, 7.4, 8.1], "optB88-vdW": [6.4, 7.4, 8.1], "RPBE": [5.8, 6.9, 7.7], "range": [1.2, 1.0, 0.8], "range_without_RPBE": [0.6, 0.5, 0.4]}}}, "in_rev-vdW-DF2": {"apart": {"CH3CCHC(CH3)O*": "C to 1 Al and 1 Cu; C to 1 Al; O to 1 Al", "CH3C(O)CHCCH2*": "C to 1 Al (×2); O to 1 Al", "H*": "H to 1 Al"}, "along_the_path": {"before": {"eV_against_the_top_on_the_structures_mesh": -0.44, "parting_C1–H3_Å": 1.11, "bonded": "C to 2 Al; C to 1 Al; O to 1 Al"}, "top": {"eV_against_the_top_on_the_structures_mesh": 0.0, "parting_C1–H3_Å": 1.57, "bonded": "H to 1 Al; C to 1 Al (×2); O to 1 Al"}, "after": {"eV_against_the_top_on_the_structures_mesh": -0.51, "parting_C1–H3_Å": 4.96, "bonded": "C to 1 Cu; H to 1 Al; C to 1 Al (×2); O to 1 Al"}}, "at_the_top": {"bonds_to_the_slab_Å": {"H3–Al(s)": [1.72], "C5–Al(s)": [1.98], "C6–Al(s)": [2.32], "O13–Al(s)": [1.79]}, "own_bonds_Å": {"C1–C5": 1.4, "C5–C6": 1.47, "C6–C8": 1.41, "C8–C9": 1.5, "C8–O13": 1.32}, "bader_charge_e": -2.12, "bader_charges_e": {"C1": -0.05, "C5": -0.65, "C6": -0.33, "C8": 0.62, "C9": 0.02, "O13": -1.37}, "work_function_eV": {"clean": 4.09, "with_it": 4.03}, "largest_move_of_a_slab_atom_Å": 0.4, "wavenumbers_cm-1": "787i 92 106 129 152 176 240 270 302 338 405 460 489 500 570 605 843 869 892 958 982 995 1033 1137 1211 1227 1342 1357 1379 1407 1415 1461 1485 2914 2955 2963 2964 3035 3050", "structure_Å": "C1 0.00 0.00 2.55; H2 0.33 0.59 3.42; H3 1.27 0.40 1.72; H4 0.34 -1.04 2.56; C5 -1.19 0.32 1.88; C6 -1.75 1.64 2.20; H7 -1.07 2.28 2.79; C8 -3.07 2.10 2.28; C9 -3.39 3.36 3.02; H10 -3.97 3.09 3.93; H11 -4.04 4.02 2.42; H12 -2.50 3.92 3.32; O13 -4.13 1.46 1.82; Al(s) 1.89 0.70 0.14; Al(s) -1.51 -0.77 0.26; Al(s) -1.60 2.68 0.13; Al(s) -4.85 1.18 0.21"}}, "run_times": ["a search for a fragment's poses with the learned potential PET-MAD (128 atoms): 1,726 s on 16 vCPUs (Intel Xeon).", "a search for a step's saddles with the learned potential PET-MAD (128 atoms): 1,269 s on 16 vCPUs (Intel Xeon).", "rev-vdW-DF2 search for a saddle and its ends in our DFT code, with the learned potential PET-MAD choosing the steps (128 atoms): 1,031 s on 16 vCPUs (AMD EPYC).", "rev-vdW-DF2 relaxation of a slab in our DFT code (115 atoms): 109 s on 16 vCPUs (Intel Xeon).", "rev-vdW-DF2 single point on a slab in our DFT code, with a search for lower electronic states, 3 runs (115 to 128 atoms): 36 to 521 s each on 16 vCPUs (AMD EPYC).", "r²SCAN+rVV10 single point on a slab in our DFT code, with a search for lower electronic states, 2 runs (115 to 128 atoms): 228 to 334 s each on 16 vCPUs (AMD EPYC).", "optB88-vdW single point on a slab in our DFT code, with a search for lower electronic states, 2 runs (115 to 128 atoms): 135 to 146 s each on 16 vCPUs (Intel Xeon).", "RPBE single point on a slab in our DFT code, with a search for lower electronic states, 2 runs (115 to 128 atoms): 57 to 85 s each on 16 vCPUs (AMD EPYC).", "searches for saddles and their ends with a learned potential, and not DFT (128 atoms): 29 s on one shared H100.", "rev-vdW-DF2 force constants of an adsorbate by finite differences in our DFT code, 3 runs (128 atoms): 752 to 1,665 s each on 16 vCPUs (AMD EPYC, Intel Xeon)."]}